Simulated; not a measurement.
{"material": "amorphous SiO₂/largely crystalline HfO₂ with an oxide layer of 50% Nb and 50% Tm, at 10.9×10¹⁴ cations/cm²", "family": "thinner and thicker dipole layers between amorphous silica and largely crystalline hafnia", "design": {"dopant": "Nb", "codopant": "Tm", "share": 50, "cations": 12}, "added_cations_1e14_per_cm2": {"Nb": 5.44, "Tm": 5.44}, "method": "Learned potentials made this structure. NEP89 quenched the two films, and PET-MAD relaxed them, and then, with every mass set to 25 u, melted the middle of the stack at 5000 K, held it at 3200 K for 4.5 ps, cooled it to 1400 K in 9 ps and then to 100 K, and relaxed it. r²SCAN in our DFT code at 500 eV (PAW, Γ point, dipole correction) then relaxed it for up to 12 steps, towards 0.12 eV/Å. Atoms tagged 0 stayed where the potentials put them, and those tagged 2 moved as one body. The undoped stacks' and crystalline oxides' values were calculated beforehand in our DFT code, with the same PAW files. A threshold shift is the vacuum step of a blank, which is the same stack with a layer of HfO₂, less this stack's. The learned potential is poor for open 4f shells, so it melted Lu in place of Tm, and only the DFT relaxation tells the two apart. There Tm is trivalent, with its 4f electrons held in the core, so their levels are left out of the gap. The blank's layer has as many cations as this one. What HSE06 adds to the blank is taken from a blank with eight. No cell was tested for whether bonds still join the silica to the hafnia.", "check_against_measurements": "At this dose the method failed its check. With La, Al and Y, mean shifts from the blank were 0.37 V off, where predicting no shift gives 0.29, though the three came out in the measured order. From the stack with no layer, which wasn't the check's zero, they were 0.20 V off. The measured values were interpolated or scaled from other doses, and the other elements and quantities are unchecked at this one. No measured shift was compared for Nb. No measured shift was compared for Tm.", "limits": "There is no silicon channel, gate metal or fixed charge, and the layer was put at the interface by hand. The potentials have no explicit long-range electrostatics. PET-MAD's energies favour large dipoles more than r²SCAN's do, so it probably exaggerates differences between layers. The slab's free faces can set its gap. The melt's height is fixed by an assumed volume for each oxide, which the added thickness mostly repeats.", "note": "This is one small glass. Its step scatters from glass to glass by 0.6 to 1.2 V, depending on the layer, so only the mean of many is a prediction. A state's shares are as our DFT code divides it among the atoms, and another division would give other shares.", "caution": "Some of these results are doubtful; see the notes after them.", "zero_of_the_shifts": "The blank only adds HfO₂ to HfO₂, which should shift nothing, yet its vacuum step lies 0.41 ± 0.05 V from that of the stack with no layer, for an unknown cause. So the zero of these shifts is unsure by about that much, and those from the blank were mostly more negative than the measured ones. This layer's mean shift is negative from the blank and positive from the stack with no layer, so the calculation doesn't show which way it moves a threshold.", "threshold_shift_of_all_cells_V": {"mean": -0.107, "standard_error": 0.078, "cells": 128, "mean_from_the_stack_with_no_layer": 0.303}, "r2SCAN": {"vacuum_step_hafnia_less_silica_eV": -0.966, "slab_gap_eV": 3.615, "highest_filled_state_shares": {"O": 0.95, "Si": 0.0, "Hf": 0.03, "Tm": 0.01, "Nb": 0.02}, "lowest_empty_state_shares": {"O": 0.33, "Si": 0.0, "Hf": 0.03, "Tm": 0.01, "Nb": 0.62}, "threshold_shift_V": -0.782, "largest_force_left_eV_per_angstrom": 0.071, "dopants": {"Nb": {"effective_coordination_number": 4.41, "oxygen_bond_angstrom": 1.901, "share_of_its_oxygens_on_Si": 0.27, "share_of_its_oxygens_on_Hf": 0.35}, "Tm": {"effective_coordination_number": 5.51, "oxygen_bond_angstrom": 2.204, "share_of_its_oxygens_on_Si": 0.27, "share_of_its_oxygens_on_Hf": 0.43}}, "Si_O_Si_bridges": 41, "oxygens_on_one_Si": 15, "O_O_bonds": 0}, "structure_from_the_learned_potentials": {"cell_angstrom": [10.5, 10.5, 31.0], "elements": "O Si O O O Si Si Si Si O O Si O O O O Si O O O O O O Si O Si O O O O O Si O O O O Si O O Si O O Si O Si Si O O O Si Si Si Si O Si Si O Si O O O Si Si O O O O O O O O O O Hf O O O Hf Hf Hf O O O Hf O O O O Hf Hf Hf Hf O Hf Hf O O O O O Hf Hf O O O Hf Hf Hf O O O O O O O Hf O O O O O O O Hf O O Hf Hf Hf O O Hf O O O O Hf O O O O O O Hf O O O O O O O Tm O Tm O O O O Tm Nb O Nb O Nb Tm O Nb O O O Nb Tm O O Tm O O O O Nb", "tags": "100111011111110000011000110101110111101010111000010100011101000001110001222211122121211111112122112221212221222211121112211212122111221122112212111111111111111111111111111111111111", "positions_angstrom": [[7.654, 2.426, 9.689], [4.524, 10.298, 5.868], [1.972, 4.996, 6.414], [3.22, 0.096, 9.723], [2.687, 4.664, 11.042], [6.429, 3.27, 14.249], [3.104, 3.962, 6.984], [7.776, 6.445, 10.483], [5.703, 7.35, 10.052], [0.901, 8.244, 10.546], [6.693, 7.309, 11.396], [1.175, 8.622, 12.119], [1.492, 1.89, 10.853], [8.73, 1.519, 12.015], [4.598, 0.019, 7.506], [3.506, 0.895, 5.205], [0.924, 6.164, 6.88], [7.426, 4.479, 6.261], [9.435, 8.549, 8.578], [1.846, 5.349, 14.24], [6.955, 6.865, 9.089], [1.912, 10.171, 6.81], [0.801, 6.593, 8.449], [9.848, 1.529, 6.212], [2.224, 7.602, 12.891], [7.041, 5.353, 18.701], [3.828, 8.836, 5.644], [10.474, 4.047, 12.096], [4.62, 3.964, 6.317], [5.323, 3.018, 13.077], [4.566, 6.19, 10.102], [10.396, 7.536, 9.459], [3.237, 8.404, 8.163], [3.706, 1.47, 11.947], [5.747, 3.998, 15.528], [3.316, 7.196, 15.547], [2.579, 0.688, 11.06], [7.57, 10.186, 7.462], [7.634, 4.128, 13.695], [2.565, 8.672, 6.688], [6.223, 1.158, 11.268], [9.697, 3.078, 6.619], [5.112, 2.27, 11.665], [2.926, 9.871, 16.091], [2.401, 8.422, 16.31], [2.15, 1.126, 6.088], [9.974, 0.565, 7.526], [9.91, 5.659, 6.496], [6.497, 2.114, 6.848], [3.924, 4.7, 9.962], [7.138, 0.727, 6.278], [7.818, 1.228, 10.762], [8.919, 4.444, 6.967], [8.658, 4.427, 8.586], [4.135, 9.626, 8.791], [7.388, 3.964, 9.436], [5.2, 8.851, 9.722], [2.125, 6.9, 14.36], [6.092, 4.233, 8.464], [2.015, 10.07, 12.099], [2.488, 2.455, 6.984], [8.942, 10.105, 8.344], [6.124, 3.7, 6.92], [1.508, 7.546, 6.206], [8.492, 1.073, 5.433], [7.446, 4.868, 10.771], [8.483, 0.046, 9.853], [9.351, 6.711, 10.404], [3.309, 4.565, 8.45], [6.03, 0.002, 5.332], [0.724, 1.404, 5.355], [4.816, 3.403, 10.511], [3.586, 2.749, 23.977], [5.336, 3.866, 24.258], [0.09, 5.276, 23.776], [5.33, 5.237, 25.727], [3.563, 4.113, 20.175], [7.128, 0.368, 21.736], [7.067, 5.485, 21.675], [7.089, 1.283, 25.368], [7.087, 0.026, 23.786], [6.972, 9.512, 20.227], [1.835, 10.486, 25.74], [5.256, 2.772, 20.364], [7.084, 8.0, 23.969], [5.302, 9.36, 22.143], [1.842, 9.399, 22.063], [10.474, 9.392, 20.138], [9.779, 9.276, 14.901], [3.568, 0.207, 21.673], [0.052, 5.448, 21.682], [1.885, 2.807, 20.582], [3.575, 5.277, 23.777], [9.054, 2.833, 20.145], [8.84, 3.864, 24.261], [8.833, 5.239, 25.728], [3.682, 9.38, 20.134], [5.353, 4.125, 22.092], [8.842, 10.487, 25.738], [5.337, 10.487, 25.741], [5.334, 9.117, 24.268], [3.566, 5.528, 21.592], [3.583, 0.025, 23.784], [6.282, 10.269, 16.766], [0.089, 2.75, 23.979], [3.58, 6.528, 25.362], [1.837, 3.867, 24.265], [0.129, 0.247, 21.668], [0.088, 0.027, 23.78], [0.083, 8.001, 23.972], [5.34, 2.43, 25.788], [1.829, 7.68, 25.792], [8.769, 4.137, 22.018], [3.727, 6.8, 19.905], [3.51, 1.626, 20.144], [3.588, 1.28, 25.368], [1.868, 4.141, 22.166], [8.791, 9.392, 22.092], [5.356, 6.676, 21.819], [1.839, 2.429, 25.795], [5.334, 7.677, 25.79], [7.44, 6.324, 17.302], [5.341, 1.4, 21.868], [7.082, 6.53, 25.357], [1.851, 1.427, 22.046], [7.079, 5.276, 23.772], [5.286, 8.17, 20.39], [8.835, 9.118, 24.264], [0.089, 1.278, 25.368], [3.586, 2.321, 15.784], [9.184, 7.695, 16.181], [8.778, 8.296, 20.25], [7.091, 2.75, 23.974], [8.83, 7.679, 25.789], [0.249, 1.653, 20.119], [1.687, 6.59, 21.44], [1.832, 9.118, 24.265], [3.582, 8.0, 23.978], [9.016, 2.041, 18.176], [6.853, 4.246, 20.044], [1.833, 5.238, 25.738], [8.838, 2.43, 25.795], [8.91, 1.442, 21.766], [0.082, 6.531, 25.362], [1.269, 2.102, 17.283], [8.169, 8.891, 18.301], [5.398, 7.973, 18.097], [8.613, 4.778, 18.525], [10.021, 2.957, 15.398], [8.976, 0.02, 16.492], [10.379, 8.774, 13.02], [3.891, 6.405, 17.823], [4.879, 10.5, 14.026], [1.641, 3.807, 15.751], [8.908, 6.682, 21.564], [6.986, 1.808, 14.764], [5.422, 2.304, 18.242], [8.086, 9.875, 13.991], [9.21, 2.925, 13.403], [1.63, 3.428, 12.029], [5.544, 5.005, 18.068], [6.926, 8.183, 17.0], [3.162, 4.505, 17.163], [6.493, 10.367, 14.838], [7.518, 0.511, 18.262], [0.391, 5.325, 16.782], [9.568, 6.282, 17.49], [1.14, 7.985, 15.266], [7.027, 6.692, 19.822], [2.218, 7.906, 17.824], [10.186, 1.555, 16.604], [1.838, 8.216, 20.031], [10.155, 7.056, 19.091], [6.443, 8.322, 15.248], [2.873, 0.721, 14.526], [1.82, 2.637, 13.706], [0.217, 4.153, 20.175], [0.562, 0.351, 15.116], [7.144, 1.705, 20.088], [4.656, 3.356, 16.92]]}, "structure_after_r2SCAN": {"cell_angstrom": [10.5, 10.5, 31.0], "elements": "O Si O O O Si Si Si Si O O Si O O O O Si O O O O O O Si O Si O O O O O Si O O O O Si O O Si O O Si O Si Si O O O Si Si Si Si O Si Si O Si O O O Si Si O O O O O O O O O O Hf O O O Hf Hf Hf O O O Hf O O O O Hf Hf Hf Hf O Hf Hf O O O O O Hf Hf O O O Hf Hf Hf O O O O O O O Hf O O O O O O O Hf O O Hf Hf Hf O O Hf O O O O Hf O O O O O O Hf O O O O O O O Tm O Tm O O O O Tm Nb O Nb O Nb Tm O Nb O O O Nb Tm O O Tm O O O O Nb", "tags": "100111011111110000011000110101110111101010111000010100011101000001110001222211122121211111112122112221212221222211121112211212122111221122112212111111111111111111111111111111111111", "positions_angstrom": [[7.621, 2.432, 9.7], [4.524, 10.298, 5.868], [1.972, 4.996, 6.414], [3.206, 0.084, 9.698], [2.665, 4.696, 11.003], [6.362, 3.129, 14.177], [3.104, 3.962, 6.984], [7.791, 6.457, 10.472], [5.724, 7.365, 10.039], [0.907, 8.321, 10.442], [6.715, 7.329, 11.375], [1.07, 8.679, 12.021], [1.371, 1.868, 10.581], [8.502, 1.448, 12.04], [4.598, 0.019, 7.506], [3.506, 0.895, 5.205], [0.924, 6.164, 6.88], [7.426, 4.479, 6.261], [9.435, 8.549, 8.578], [1.553, 5.3, 13.998], [6.972, 6.87, 9.074], [1.912, 10.171, 6.81], [0.801, 6.593, 8.449], [9.848, 1.529, 6.212], [2.086, 7.63, 12.774], [6.748, 5.182, 18.416], [3.828, 8.836, 5.644], [10.324, 4.049, 11.644], [4.62, 3.964, 6.317], [5.328, 2.985, 12.929], [4.583, 6.21, 10.09], [10.393, 7.542, 9.435], [3.237, 8.404, 8.163], [3.519, 1.612, 11.832], [5.561, 3.902, 15.365], [3.06, 7.093, 15.371], [2.469, 0.726, 10.948], [7.57, 10.186, 7.462], [7.626, 3.963, 13.729], [2.565, 8.672, 6.688], [6.051, 1.09, 11.097], [9.697, 3.078, 6.619], [5.013, 2.258, 11.552], [2.7, 9.779, 15.852], [2.153, 8.345, 16.113], [2.15, 1.126, 6.088], [9.974, 0.565, 7.526], [9.91, 5.659, 6.496], [6.497, 2.114, 6.848], [3.916, 4.734, 9.948], [7.138, 0.727, 6.278], [7.682, 1.182, 10.722], [8.919, 4.444, 6.967], [8.658, 4.427, 8.586], [4.135, 9.626, 8.791], [7.385, 3.97, 9.437], [5.218, 8.862, 9.705], [1.882, 6.835, 14.183], [6.092, 4.233, 8.464], [1.894, 10.149, 12.036], [2.488, 2.455, 6.984], [8.942, 10.105, 8.344], [6.124, 3.7, 6.92], [1.508, 7.546, 6.206], [8.492, 1.073, 5.433], [7.455, 4.883, 10.765], [8.443, 0.044, 9.836], [9.369, 6.724, 10.405], [3.309, 4.565, 8.45], [6.03, 0.002, 5.332], [0.724, 1.404, 5.355], [4.789, 3.418, 10.428], [3.258, 2.556, 23.684], [5.008, 3.673, 23.965], [-0.239, 5.083, 23.484], [5.001, 5.044, 25.434], [3.237, 3.948, 19.873], [6.792, 0.17, 21.45], [6.754, 5.302, 21.385], [6.761, 1.09, 25.075], [6.759, -0.167, 23.493], [6.649, 9.326, 19.927], [1.507, 10.294, 25.447], [4.938, 2.588, 20.083], [6.755, 7.807, 23.676], [4.993, 9.182, 21.853], [1.516, 9.212, 21.769], [10.13, 9.235, 19.85], [9.502, 9.208, 14.719], [3.246, 0.039, 21.38], [-0.262, 5.255, 21.397], [1.552, 2.619, 20.262], [3.246, 5.084, 23.484], [8.706, 2.659, 19.916], [8.512, 3.672, 23.968], [8.505, 5.047, 25.435], [3.376, 9.216, 19.851], [5.033, 3.94, 21.784], [8.513, 10.294, 25.445], [5.008, 10.295, 25.448], [5.006, 8.925, 23.975], [3.243, 5.337, 21.306], [3.255, -0.168, 23.491], [6.009, 10.065, 16.485], [-0.24, 2.557, 23.686], [3.252, 6.335, 25.069], [1.509, 3.674, 23.972], [-0.204, 0.071, 21.383], [-0.24, -0.166, 23.487], [-0.246, 7.808, 23.679], [5.012, 2.237, 25.495], [1.501, 7.487, 25.499], [8.45, 3.947, 21.747], [3.39, 6.644, 19.664], [3.198, 1.454, 19.854], [3.26, 1.088, 25.075], [1.543, 3.941, 21.865], [8.452, 9.196, 21.801], [5.051, 6.494, 21.534], [1.511, 2.237, 25.502], [5.006, 7.484, 25.497], [7.103, 6.134, 16.985], [5.011, 1.224, 21.588], [6.753, 6.337, 25.064], [1.528, 1.242, 21.736], [6.751, 5.083, 23.48], [4.969, 7.999, 20.108], [8.506, 8.925, 23.971], [-0.24, 1.086, 25.075], [3.278, 2.278, 15.443], [8.82, 7.569, 15.867], [8.457, 8.106, 19.956], [6.762, 2.558, 23.681], [8.502, 7.487, 25.496], [-0.099, 1.467, 19.849], [1.36, 6.397, 21.175], [1.504, 8.925, 23.972], [3.254, 7.808, 23.685], [8.686, 1.92, 17.938], [6.602, 4.047, 19.756], [1.505, 5.045, 25.446], [8.51, 2.238, 25.502], [8.574, 1.255, 21.513], [-0.246, 6.339, 25.069], [1.009, 2.039, 17.159], [7.838, 8.672, 18.006], [5.096, 7.778, 17.819], [8.329, 4.65, 18.213], [9.782, 2.894, 15.297], [8.795, -0.133, 16.35], [10.227, 8.814, 12.836], [3.568, 6.249, 17.594], [4.578, 10.408, 13.718], [1.366, 3.721, 15.529], [8.596, 6.488, 21.265], [6.686, 1.626, 14.732], [5.106, 2.108, 17.945], [7.812, 9.738, 13.792], [9.278, 2.917, 13.204], [1.468, 3.421, 11.741], [5.23, 4.821, 17.85], [6.606, 7.981, 16.674], [2.886, 4.364, 16.909], [6.166, 10.204, 14.567], [7.226, 0.316, 17.987], [0.131, 5.273, 16.512], [9.245, 6.152, 17.198], [0.881, 7.906, 15.086], [6.721, 6.503, 19.536], [1.944, 7.821, 17.609], [9.942, 1.461, 16.46], [1.509, 8.051, 19.79], [9.85, 6.907, 18.805], [6.06, 8.167, 14.936], [2.546, 0.629, 14.284], [1.335, 2.608, 13.424], [-0.119, 3.968, 19.889], [0.306, 0.322, 14.914], [6.812, 1.511, 19.822], [4.39, 3.217, 16.656]]}, "notes_on_the_results": {"known_limit": "Where our DFT code holds a lanthanide's 4f shell in the core, it uses pslibrary's PAW files with an added f projector. That projector was set by agreement with VASP, so a repeat in VASP isn't wholly independent. "}, "run_times": ["melt and quench of 2 cells with the learned potential PET-MAD, 64 runs (180 atoms): 2,581 to 5,042 s each on 4 vCPUs (AMD EPYC, Intel Xeon).", "r²SCAN relaxation in our DFT code, 128 runs (180 atoms): 157 to 736 s each on 16 vCPUs (AMD EPYC, Intel Xeon).", "HSE06 single point in our DFT code, 4 runs (180 atoms): 952 to 1,019 s each on 16 vCPUs (AMD EPYC)."]}